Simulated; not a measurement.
{"conductor": "CoSi2 (fluorite)", "grain_boundary": "asymmetric 61.9° boundary (1 -5 5)/(-7 -1 1) (Σ17)", "guest": "Si in place of Co", "series": ["Si in place of Co at the asymmetric 61.9° boundary (1 -5 5)/(-7 -1 1) (Σ17) of CoSi2 (fluorite)", "3.96 guests per nm² at the asymmetric 61.9° boundary (1 -5 5)/(-7 -1 1) (Σ17) of CoSi2 (fluorite)"], "method_of_the_energies": "Plane-wave PAW DFT in our DFT code, at 0 K, without vibrations or spin–orbit coupling. The periodic cell has 234 atoms, and two boundaries about 15 Å apart, which an inversion makes alike. r²SCAN relaxed its atoms (to 0.015 eV/Å, on a coarser mesh, and without the program's test for saddles) and its third vector. The energies are single points on a mesh of 20 k-points in the whole zone, in a single layer along the normal, with a Gaussian smearing of 0.15 eV extrapolated to none, and with the search for lower electronic states on. Those in PBEsol and RPBE are on r²SCAN's structures, scaled evenly to each method's own bulk volume. The plane waves fade out smoothly around 510 eV in r²SCAN, 450 eV in PBEsol and 450 eV in RPBE. The segregation energy is the mean cost of moving a guest to the boundary from the perfect crystal, so a negative one favours the boundary. In the perfect crystal the guest is the same antisite, which needn't be the way in which the crystal takes up that excess. That cell is fixed, and has 144 sites and 80 k-points. Any of the host's formula units that are gained or lost count at the bulk's energy. The clean boundary has the same cutoffs and k-points.", "method_of_the_resistance": "Landauer transmission at zero bias between two semi-infinite perfect crystals, from plane-wave PAW DFT in our DFT code, in r²SCAN, PBEsol and LAK (the meta-GGA of Lebeda, Aschebrock and Kümmel), all on one structure. The junction's potential comes from a slab of 357 atoms, with about 15 Å or more of each crystal, k-points that span 38 Å or more, a Gaussian smearing of 0.1 eV and no search for lower electronic states. Each crystal's potential comes from a bulk run of its own. The plane waves fade out smoothly around 510 eV in r²SCAN, 390 eV in PBEsol and 570 eV in LAK. The conductance per area, G, is averaged over the electrons' energies at 300 K, with the atoms at rest, and is summed over 58 inequivalent k-points in r²SCAN, on a fixed mesh of 14×8. With G₁ and G₂ the perfect crystals' ballistic conductances, the specific resistance is 1/G − (1/G₁ + 1/G₂)/2, a formula that takes the arriving electrons' directions to be randomised. 1 fΩ m² is 10⁻¹⁵ Ω m². The junction is one boundary of the periodic cell, cut midway to the next on each side, and not relaxed again. The program's second, refined self-consistent run was left out.", "structure_found_by": "The clean boundary is the lowest that r²SCAN relaxed after a search on learned potentials. Each of its repeats was given 4 guests. 4 independent searches, and one more from their best, made 11,289 trials on the learned PET-MAD-XS, many with annealing, that varied the guests' places and the host's atoms. The learned PET-MAD ranked the best, and another learned potential annealed the lowest again. r²SCAN relaxed 21 candidates, and this is the lowest that ended soundly, as the relaxation's mesh ranked them. No larger repeat was tried, and the search kept the boundary to a layer about 10 Å thick. The host could rebuild, so the added resistance includes any change of the host's own form, and the segregation energy any gain that the clean boundary's search had missed. A guest here is one more Si atom and one Co atom fewer, on no fixed site.", "tests": "For three lone O and C atoms at such boundaries in Ru and Cu, finer meshes at the boundary changed the segregation energy by at most 0.025 eV (2.5%). A finer sum over k-points, with 15 Å of each crystal in place of 11, changed the added resistance by at most 3% of itself. Thicker grains weren't tested with a guest. Without one, grains about 1.7 times as thick changed the resistance by 7% in MoSi2, by 4% in Cu and by under 2% in seven other conductors. On 15 ordered grain boundaries in 11 conductors, 25 Å of each crystal in the slab changed the resistance by at most 0.5%. As a second code, SIESTA with TBtrans repeated 21 of our smaller general boundaries and faults in PBEsol, on the same structures and by the same formula. Of those, 9 had guests, and all were drawn at random. Our DFT code's whole resistance differed from SIESTA's by a median 0.9%, and by at most 19%.", "lab_check": "We found no usable measurement of what a known amount of an impurity adds to a boundary's resistance. On elemental metals' clean boundaries this method missed its lab check, as in earlier studies, since real polycrystals resisted up to several times as much. These energies haven't been compared with measurements.", "geometry": {"chosen": "At random, from the boundaries with unlike planes on the two sides that fit a small periodic cell, are turned by over 15° and lie over 10° from a symmetric one, leaving out those near Σ3 to Σ11. It stands for a general boundary, but isn't a draw from a real film's.", "lower grain": {"plane": "(1 -5 5)", "along_x": "[0 -1 -1]"}, "upper grain": {"plane": "(-7 -1 1)", "along_x": "[0 -1 -1]"}, "disorientation_deg": 61.9, "that_smallest_equivalent_rotation's_axis_from_the_boundary's_normal_deg": 37, "sigma": 17, "largest_strain_of_either_grain_in_the_plane_percent": 0.0, "r²SCAN_lattice_constants_A": [5.316, 5.316, 5.316]}, "doubts": ["The added resistance includes any change of the host's own form, which wasn't told apart from the guests' effect.", "Some of these results are doubtful; see the notes after them."], "guests_per_nm2": 3.96, "Si_atoms_beyond_the_formula's_per_nm2": 11.9, "segregation_energy_eV": {"r²SCAN": -0.43, "PBEsol": -0.53, "RPBE": -0.41}, "resistance": {"r²SCAN": {"specific_resistance_fOhm_m2": 2.25, "conductance_per_fOhm_m2": 0.2854, "perfect_crystal's_ballistic_conductance_per_fOhm_m2": {"lower grain": 0.8, "upper grain": 0.792}, "percent_of_channels_reflected": {"lower grain": 64.3, "upper grain": 64.0}, "percent_that_must_reflect_for_want_of_a_channel_at_the_same_wavevector_of_this_cell": {"lower grain": 6.0, "upper grain": 5.0}, "change_in_the_resistance_on_every_other_k_point_percent": -0.3}, "PBEsol": {"specific_resistance_fOhm_m2": 2.14, "conductance_per_fOhm_m2": 0.2955, "perfect_crystal's_ballistic_conductance_per_fOhm_m2": {"lower grain": 0.806, "upper grain": 0.801}, "percent_of_channels_reflected": {"lower grain": 63.4, "upper grain": 63.1}, "percent_that_must_reflect_for_want_of_a_channel_at_the_same_wavevector_of_this_cell": {"lower grain": 6.0, "upper grain": 5.0}, "change_in_the_resistance_on_every_other_k_point_percent": -0.7}, "LAK": {"specific_resistance_fOhm_m2": 2.34, "conductance_per_fOhm_m2": 0.277, "perfect_crystal's_ballistic_conductance_per_fOhm_m2": {"lower grain": 0.796, "upper grain": 0.784}, "percent_of_channels_reflected": {"lower grain": 65.2, "upper grain": 64.7}, "percent_that_must_reflect_for_want_of_a_channel_at_the_same_wavevector_of_this_cell": {"lower grain": 6.0, "upper grain": 5.0}, "change_in_the_resistance_on_every_other_k_point_percent": 0.1}}, "its_range_across_methods_as_percent_of_their_mean": 9.1, "resistivity_that_one_such_boundary_across_a_line_every_10_nm_would_add_uOhm_cm": {"r²SCAN": 22.5, "PBEsol": 21.4, "LAK": 23.4}, "the_clean_boundary": {"r²SCAN_energy_J_m2": 1.13, "specific_resistance_fOhm_m2": {"r²SCAN": 2.97, "PBEsol": 2.86, "LAK": 3.09}}, "added_resistance": {"fOhm_m2": {"r²SCAN": -0.72, "PBEsol": -0.72, "LAK": -0.75}, "as_percent_of_the_clean": {"r²SCAN": -24.2, "PBEsol": -25.2, "LAK": -24.1}, "agreement": "Every method has the resistance fall.", "fOhm_m2_on_every_other_k_point": {"r²SCAN": -0.77, "PBEsol": -0.79, "LAK": -0.78}}, "the_boundary": {"about": "In r²SCAN, against the perfect crystal with as many atoms, so that the excess volume and the changes in pairs include the change of composition. An atom is disturbed if its dozen or so nearest neighbours lie, as a root mean square, over 0.23 Å from their places on either side, where one of the wrong element counts as missing. A guest's neighbours reach to 1.25 times its shortest bond to another element, allowing for the atoms' sizes.", "the_guest_in_the_bulk": {"sort": "in an atom's place", "neighbours_A": [["Si", 2.45], ["Si", 2.45], ["Si", 2.45], ["Si", 2.45], ["Si", 2.45], ["Si", 2.45], ["Si", 2.45], ["Si", 2.45], ["Co", 3.75], ["Co", 3.75], ["Co", 3.75], ["Co", 3.75], ["Co", 3.75], ["Co", 3.75], ["Co", 3.75], ["Co", 3.75], ["Co", 3.75], ["Co", 3.75], ["Co", 3.75], ["Co", 3.75]], "Voronoi_volume_A3": 12.7, "Bader_charge_e": -0.8}, "with_the_guests": {"repeat's_area_A2": 100.9, "excess_volume_A3_per_A2": 0.45, "disturbed_atoms_per_nm2": 55.5, "thickness_of_their_layer_A": 8.4, "change_in_pairs_within_2.48_A_per_nm2": {"Si–Si": 11.9, "Si–Co": -33.7, "Co–Co": 0.0}, "shortest_distances_A": {"Si–Si": {"here": 2.33, "in_the_bulk": 2.66}, "Si–Co": {"here": 2.21, "in_the_bulk": 2.3}, "Co–Co": {"here": 3.55, "in_the_bulk": 3.76}}, "roomiest_hole's_distance_to_its_atoms_A": {"here": 2.32, "in_the_bulk": 2.3}}, "clean": {"repeat's_area_A2": 100.9, "excess_volume_A3_per_A2": 0.18, "disturbed_atoms_per_nm2": 66.4, "thickness_of_their_layer_A": 9.1, "change_in_pairs_within_2.48_A_per_nm2": {"Si–Si": 5.9, "Si–Co": -12.9, "Co–Co": 0.0}, "shortest_distances_A": {"Si–Si": {"here": 2.29, "in_the_bulk": 2.66}, "Si–Co": {"here": 2.17, "in_the_bulk": 2.3}, "Co–Co": {"here": 2.54, "in_the_bulk": 3.76}}, "roomiest_hole's_distance_to_its_atoms_A": {"here": 2.3, "in_the_bulk": 2.3}}}, "structure": {"repeat_in_the_plane_A": [[7.5173, 0.0, 0.0], [1.8793, 13.4211, 0.0]], "lower_crystal": {"fills_the_heights_below_A": 0.0, "vectors_A": [[-3.7586, 0.0, 0.0], [-1.8793, -13.4211, 0.0], [0.0, 5.2632, 0.7443]], "atoms_A": [["Co", 15.035, 10.79, -0.372], ["Si", 13.155, 12.105, -0.186], ["Si", 9.397, 14.737, 0.186]]}, "atoms_between_A": [["Si", 3.767, 1.312, 0.185], ["Si", 7.527, 1.314, 0.186], ["Co", 5.646, 2.626, 0.364], ["Co", 1.889, 2.628, 0.38], ["Si", 3.763, 3.946, 0.57], ["Si", 7.52, 3.943, 0.57], ["Si", 3.766, 6.573, 0.938], ["Si", 7.523, 6.575, 0.942], ["Co", 1.884, 7.89, 1.105], ["Co", 5.637, 7.89, 1.11], ["Si", 7.518, 9.201, 1.271], ["Si", 3.758, 9.21, 1.293], ["Si", 7.524, 11.862, 1.647], ["Si", 3.764, 11.845, 1.677], ["Co", 1.885, 13.168, 1.874], ["Co", 5.639, 13.166, 1.878], ["Si", 5.634, 1.067, 2.058], ["Si", 1.877, 1.067, 2.062], ["Si", 5.655, 3.673, 2.416], ["Si", 1.898, 3.682, 2.421], ["Co", 3.787, 4.991, 2.626], ["Co", 7.54, 4.989, 2.626], ["Si", 1.903, 6.314, 2.78], ["Si", 5.66, 6.316, 2.785], ["Si", 1.893, 8.94, 3.122], ["Si", 5.644, 8.94, 3.125], ["Co", 7.504, 10.269, 3.315], ["Co", 3.753, 10.257, 3.385], ["Si", 1.867, 11.6, 3.525], ["Si", 5.638, 11.6, 3.538], ["Si", 7.511, 0.798, 3.904], ["Si", 3.751, 0.787, 3.916], ["Co", 1.891, 2.131, 4.131], ["Co", 5.645, 2.119, 4.137], ["Si", 3.759, 3.442, 4.321], ["Si", 7.512, 3.439, 4.322], ["Si", 3.801, 6.012, 4.643], ["Si", 7.559, 6.005, 4.645], ["Si", 7.564, 8.642, 4.849], ["Co", 1.93, 7.367, 4.859], ["Co", 5.697, 7.37, 4.875], ["Si", 3.821, 8.642, 4.94], ["Si", 3.736, 11.391, 5.284], ["Si", 7.53, 11.33, 5.286], ["Co", 1.854, 12.662, 5.641], ["Co", 5.612, 12.629, 5.683], ["Si", 1.83, 0.564, 5.709], ["Si", 5.564, 0.538, 5.723], ["Si", 1.812, 3.182, 6.133], ["Si", 5.572, 3.175, 6.137], ["Si", 5.59, 5.729, 6.391], ["Si", 1.833, 5.745, 6.393], ["Co", 7.461, 4.48, 6.466], ["Co", 3.699, 4.48, 6.466], ["Si", 2.398, 8.187, 6.943], ["Si", 6.138, 8.179, 6.945], ["Si", 8.1, 9.638, 7.134], ["Si", 4.394, 9.744, 7.351], ["Si", 6.301, 11.372, 7.529], ["Si", 2.817, 11.613, 7.581], ["Si", 8.536, 13.285, 7.775], ["Si", 4.666, 13.149, 7.819], ["Si", 4.963, 1.675, 8.045], ["Si", 1.201, 1.693, 8.048], ["Si", 2.966, 3.475, 8.412], ["Si", 6.714, 3.513, 8.417], ["Si", 0.785, 5.465, 8.652], ["Si", 4.544, 5.458, 8.66], ["Co", 8.314, 11.237, 8.72], ["Si", 6.58, 7.24, 9.123], ["Si", 2.786, 7.21, 9.124], ["Co", 3.099, 1.383, 9.3], ["Co", 6.87, 1.471, 9.317], ["Si", 4.566, 9.121, 9.633], ["Si", 8.353, 9.128, 9.663], ["Co", 2.642, 5.088, 9.968], ["Co", 6.406, 5.132, 9.979], ["Si", 2.684, 10.91, 10.042], ["Si", 6.501, 10.967, 10.058], ["Si", 8.509, 12.815, 10.406], ["Si", 4.787, 12.784, 10.414], ["Si", 1.108, 1.175, 10.703], ["Si", 4.87, 1.187, 10.711], ["Co", 6.443, 8.809, 10.773], ["Co", 2.724, 8.762, 10.797], ["Si", 2.847, 3.011, 11.028], ["Si", 6.6, 3.044, 11.04], ["Si", 0.83, 4.869, 11.367], ["Si", 4.591, 4.868, 11.367], ["Co", 2.9, 12.485, 11.601], ["Co", 6.629, 12.518, 11.667], ["Si", 6.478, 6.683, 11.762], ["Si", 2.727, 6.653, 11.765], ["Si", 8.369, 8.543, 12.178], ["Si", 4.619, 8.531, 12.192], ["Co", 0.966, 2.768, 12.311], ["Co", 4.72, 2.78, 12.314], ["Si", 2.809, 10.358, 12.566], ["Si", 6.568, 10.375, 12.57], ["Si", 8.51, 12.233, 12.942], ["Si", 4.733, 12.243, 12.973], ["Co", 8.363, 6.433, 13.053], ["Co", 4.608, 6.419, 13.066], ["Si", 0.961, 0.659, 13.29], ["Si", 4.709, 0.683, 13.317], ["Si", 6.592, 2.482, 13.622], ["Si", 2.83, 2.495, 13.635], ["Co", 8.454, 10.117, 13.85], ["Co", 4.695, 10.116, 13.856], ["Si", 0.897, 4.335, 13.998], ["Si", 4.65, 4.331, 14.011], ["Si", 2.738, 6.165, 14.373], ["Si", 6.502, 6.16, 14.374], ["Co", 6.599, 0.387, 14.598], ["Co", 2.824, 0.407, 14.618], ["Si", 4.658, 8.0, 14.755], ["Si", 8.425, 8.004, 14.755]], "upper_crystal": {"fills_the_heights_above_A": 14.959, "vectors_A": [[-3.7586, 0.0, 0.0], [1.8794, -13.4211, 0.0], [0.0, 3.6842, 0.7443]], "atoms_A": [["Co", 10.317, 7.748, 16.075], ["Si", 8.437, 8.011, 14.773], ["Si", 4.679, 8.538, 12.168]]}}, "notes_on_the_results": {"doubts": ["Of the clean boundary. In r²SCAN, PBEsol and LAK: a crystal's potential in the slab strays from its bulk's by over 0.15 eV somewhere, so the slab may be too short."]}, "run_times": ["search for the boundary's low forms, on the learned potentials PET-MAD-XS and PET-MAD, 5 runs: 6,038 to 6,173 s each on 32 vCPUs (AMD EPYC, Intel Xeon).", "anneals by molecular dynamics, and relaxations with a learned potential, and not DFT, 2 runs (234 to 240 atoms): 723 to 760 s each on one shared H100.", "r²SCAN relaxation of a form of the boundary, in our DFT code, 12 runs (234 to 240 atoms): 191 to 657 s each on 16 vCPUs (AMD EPYC, AMD EPYC 9755, Intel Xeon, Intel Xeon 6975P-C).", "r²SCAN relaxation of a form of the boundary, in our DFT code, 9 runs (234 atoms): 12 to 18 s each on one H100.", "r²SCAN relaxation of the guest in the perfect crystal, in our DFT code (144 atoms): 13 s on one H100.", "r²SCAN single point of the perfect supercell, in our DFT code, 2 runs (144 atoms): 8 to 44 s each on one H100.", "r²SCAN single point of the guest in the perfect crystal, in our DFT code (144 atoms): 62 s on one H100.", "PBEsol relaxation of the bulk, in our DFT code (3 atoms): 7 s on 16 vCPUs (AMD EPYC).", "PBEsol single point of the guest in the perfect crystal, in our DFT code (144 atoms): 35 s on one H100.", "PBEsol single point of the perfect supercell, in our DFT code (144 atoms): 27 s on one H100.", "RPBE relaxation of the bulk, in our DFT code (3 atoms): 10 s on 16 vCPUs (AMD EPYC).", "RPBE single point of the guest in the perfect crystal, in our DFT code (144 atoms): 35 s on one H100.", "RPBE single point of the perfect supercell, in our DFT code (144 atoms): 31 s on one H100.", "r²SCAN single point of the bicrystal with its guests, in our DFT code (234 atoms): 52 s on one H100.", "r²SCAN single points of the grains' perfect crystals, in our DFT code (3 atoms): 16 s on one H200.", "PBEsol single point of the bicrystal with its guests, in our DFT code (234 atoms): 35 s on one H100.", "PBEsol single points of the grains' perfect crystals, in our DFT code (3 atoms): 15 s on one H200.", "RPBE single point of the bicrystal with its guests, in our DFT code (234 atoms): 41 s on one H100.", "RPBE single points of the grains' perfect crystals, in our DFT code (3 atoms): 13 s on one H200.", "r²SCAN single point of the bicrystal, in our DFT code (234 atoms): 47 s on one H200.", "PBEsol single point of the bicrystal, in our DFT code (234 atoms): 19 s on one H200.", "RPBE single point of the bicrystal, in our DFT code (234 atoms): 36 s on one H200.", "r²SCAN transmission in our DFT code, 2 runs (357 atoms): 174 to 176 s each on one H100.", "PBEsol transmission in our DFT code, 2 runs (357 atoms): 128 to 136 s each on one H100.", "LAK transmission in our DFT code, 2 runs (357 atoms): 197 to 200 s each on one H100."]}